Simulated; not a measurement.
{"formula": "Ba3Bi2(PO4)4", "space_group": "C2/c", "property": "surface energy and band edges", "of": {"face": "(1 0 0)", "termination": "Ba, with O at 0.52 Å beneath it as cut"}, "method": {"name": "r²SCAN on a slab, with HSE06 for the band edges that are marked so", "program": "dft", "known_error": "In our tests on ten faces, ionisation energies were on average 0.4 eV off in HSE06 and 0.8 in r²SCAN, and up to 1.1 and 1.7 too low (MgO), and seven faces' affinities 0.3 and 0.4 eV off on average, and up to 0.9 and 1.2; the surface energy is untested."}, "notes": ["The cut breaks 15.6 Ba–O (2.78 to 2.90 Å) bonds per nm², for the two new faces together.", "The slab is bare and stoichiometric. A learned potential (PET-OMat) chose its cut and starting positions, from which r²SCAN relaxed it, with its middle held. A reconstruction may have been missed.", "The remaining notes are on the crystal's structure and ground state.", "With spin–orbit coupling a gap in r²SCAN is usually too narrow, so it needn't be nearer the real one than the gap without."], "caution": "The crystal's structure or ground state is in some doubt; see the notes after the results.", "structure": {"cell": {"a": 20.474, "b": 8.804, "c": 8.739, "beta": 109.99}, "sites": [["Ba", "4e", 0, 0.0548, 0.25], ["Ba", "8f", 0.2166, 0.0622, 0.7744], ["Bi", "8f", 0.0812, 0.4418, 0.6843], ["P", "8f", 0.1112, 0.2127, 0.9876], ["P", "8f", 0.1447, 0.3061, 0.4508], ["O", "8f", 0.0651, 0.319, 0.4031], ["O", "8f", 0.0737, 0.0889, 0.0467], ["O", "8f", 0.0795, 0.3736, -0.0034], ["O", "8f", 0.0949, 0.1934, 0.7987], ["O", "8f", 0.1695, 0.4263, 0.3517], ["O", "8f", 0.1733, 0.358, 0.6347], ["O", "8f", 0.1708, 0.1485, 0.4386], ["O", "8f", 0.1896, 0.2079, 0.0731]], "relaxed_in": "r²SCAN", "starting_structure": "a measured one from the Crystallography Open Database", "slab": {"atoms": 150, "thickness_A": 28.9, "surface_cell": {"a": 8.74, "b": 8.8, "gamma": 90.0}}}, "values": {"surface_energy_J_per_m2": 0.53, "ionisation_energy_eV": 5.89, "electron_affinity_eV": 1.35, "ionisation_energy_hse06_eV": 6.71, "electron_affinity_hse06_eV": 1.17, "gap_at_face_eV": 4.54, "tensile_surface_stress_averaged_over_directions_N_per_m": -0.6, "outer_atoms_move_out_from_slab_middle_A": {"Ba": -0.3}}, "ground_state": {"method": "r²SCAN", "program": "dft", "energy_above_hull_meV_per_atom": 0, "magnetic_order": "none"}, "notes_on_the_results": {"notes": ["The values leave out spin–orbit coupling, which takes the crystal's gap from 4.54 to 3.76 eV, and can move both band edges.", "Another cut of this face gives 0.51 J/m².", "The remaining notes are on the crystal's structure and ground state.", "The ground state's band edges weren't searched for again with spin–orbit coupling, so its gap with that may be too wide.", "Without spin–orbit coupling, a wide gap in r²SCAN of an oxide of Bi is typically within about 10% of the measured edge of absorption."]}, "run_times": {"this_property": ["The learned potential PET-OMat, first guess at the structure, which DFT may not use (50 atoms): 12 s on 4 vCPUs (AMD EPYC).", "The learned potential PET-OMat, screening and relaxations of candidate slabs, 4 runs: from 4.5 min (at most 128 atoms, 1 face) to 19 min (at most 200 atoms, 6 faces) on 16 vCPUs (AMD EPYC), summing to 41 min.", "r²SCAN relaxation in a fixed cell, 10 runs (4 k-points, cell with vacuum): from 48 s (100 atoms, 8 steps) to 3.4 min (150 atoms, 17 steps) on 16 vCPUs (AMD EPYC), summing to 16 min.", "r²SCAN single point, 17 runs: from 12 s (50 atoms, 18 k-points) to 1.9 min (150 atoms, 6 k-points, cell with vacuum) on 16 vCPUs (AMD EPYC), summing to 14 min.", "r²SCAN single point with band energies, 6 runs: from 11 s (50 atoms, 12 k-points, bands at 1 k-point) to 3.8 min (150 atoms, 6 k-points, bands at 17 k-points, cell with vacuum) on 16 vCPUs (AMD EPYC), summing to 18 min.", "r²SCAN single point with band energies (50 atoms, 9 k-points, bands at 1 k-point): 26 s on 4 vCPUs (AMD EPYC).", "HSE06 single point with band energies (50 atoms, 9 k-points, bands at 2 k-points): 29 s on 16 vCPUs (AMD EPYC).", "HSE06 single point, 4 runs (100 atoms, 4 k-points, cell with vacuum): 2.0 to 3.5 min each on 16 vCPUs (AMD EPYC), summing to 12 min.", "Together these used 27 vCPU-hours.", "These runs were for 5 cuts of its faces together."]}}